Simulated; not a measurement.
{"formula": "CsMgCl3·6H2O", "space_group": "C2/c", "property": "electric field gradients and quadrupole couplings", "method": {"name": "r²SCAN", "program": "dft", "known_error": "In our tests on 74 crystals, 83 quadrupole couplings of various elements lay typically 10% from the measured ones, and within 25% four times in five, though small ones can be far off."}, "notes": ["The gradients are for atoms at rest. Vzz is the tensor's principal value of largest size. A coupling is the size of eQVzz/h, for the isotope's tabulated quadrupole moment Q (Stone, IAEA, INDC(NDS)-0833, 2021). A site's number counts its element's sites in the structure's order.", "Our tests had no ²H. Where water or a CH₃, NH₃ or NH₄ group turns, a measured coupling is an average, and can be far smaller.", "The remaining notes are on the crystal's structure and ground state.", "The gap in r²SCAN is typically 20 to 30% too narrow, by our tests."], "structure": {"cell": {"a": 9.462, "b": 9.666, "c": 13.523, "beta": 90.35}, "sites": [["Cs", "4e", 0, 0.4818, 0.25], ["Mg", "4a", 0, 0, 0], ["O", "8f", 0.0842, 0.1887, 0.9623], ["O", "8f", 0.0971, 0.0107, 0.137], ["O", "8f", 0.1805, 0.093, 0.4441], ["H", "8f", 0.0519, 0.2814, 0.9793], ["H", "8f", 0.1244, 0.0708, 0.6748], ["H", "8f", 0.1404, 0.1997, 0.9027], ["H", "8f", 0.146, 0.0891, 0.1669], ["H", "8f", 0.1962, 0.1426, 0.3825], ["H", "8f", 0.2262, 0.4295, 0.5298], ["Cl", "4b", 0, 0.5, 0], ["Cl", "8f", 0.2331, 0.2487, 0.7547]], "relaxed_in": "r²SCAN", "starting_structure": "a measured one from the Crystallography Open Database"}, "values": {"sites": {"Cs": {"Vzz_1e21_V_per_m2": 1.22, "asymmetry": 0.48, "isotope": "133Cs", "quadrupole_coupling_size_MHz": 0.101, "highest_NQR_line_MHz": 0.021}, "Mg": {"Vzz_1e21_V_per_m2": 0.34, "asymmetry": 0.78, "isotope": "25Mg", "quadrupole_coupling_size_MHz": 1.65, "highest_NQR_line_MHz": 0.451}, "O1": {"Vzz_1e21_V_per_m2": -15.1, "asymmetry": 0.7, "isotope": "17O", "quadrupole_coupling_size_MHz": 9.35, "highest_NQR_line_MHz": 2.6}, "O2": {"Vzz_1e21_V_per_m2": -15.2, "asymmetry": 0.71, "isotope": "17O", "quadrupole_coupling_size_MHz": 9.41, "highest_NQR_line_MHz": 2.61}, "O3": {"Vzz_1e21_V_per_m2": -15.3, "asymmetry": 0.7, "isotope": "17O", "quadrupole_coupling_size_MHz": 9.49, "highest_NQR_line_MHz": 2.64}, "H1": {"Vzz_1e21_V_per_m2": 3.73, "asymmetry": 0.14, "isotope": "2H", "quadrupole_coupling_size_MHz": 0.258, "highest_NQR_line_MHz": 0.202}, "H2": {"Vzz_1e21_V_per_m2": 3.8, "asymmetry": 0.14, "isotope": "2H", "quadrupole_coupling_size_MHz": 0.263, "highest_NQR_line_MHz": 0.206}, "H3": {"Vzz_1e21_V_per_m2": 3.77, "asymmetry": 0.14, "isotope": "2H", "quadrupole_coupling_size_MHz": 0.261, "highest_NQR_line_MHz": 0.204}, "H4": {"Vzz_1e21_V_per_m2": 3.72, "asymmetry": 0.14, "isotope": "2H", "quadrupole_coupling_size_MHz": 0.257, "highest_NQR_line_MHz": 0.202}, "H5": {"Vzz_1e21_V_per_m2": 3.77, "asymmetry": 0.14, "isotope": "2H", "quadrupole_coupling_size_MHz": 0.26, "highest_NQR_line_MHz": 0.204}, "H6": {"Vzz_1e21_V_per_m2": 3.81, "asymmetry": 0.14, "isotope": "2H", "quadrupole_coupling_size_MHz": 0.263, "highest_NQR_line_MHz": 0.207}, "Cl1": {"Vzz_1e21_V_per_m2": -3.76, "asymmetry": 0.51, "Vzz_axis": "at 89° to the line to its nearest atom, an H", "isotope": "35Cl", "quadrupole_coupling_size_MHz": 7.42, "highest_NQR_line_MHz": 3.87}, "Cl2": {"Vzz_1e21_V_per_m2": -3.84, "asymmetry": 0.1, "Vzz_axis": "at 88° to the line to its nearest atom, an H", "isotope": "35Cl", "quadrupole_coupling_size_MHz": 7.58, "highest_NQR_line_MHz": 3.8}}}, "ground_state": {"method": "r²SCAN", "program": "dft", "energy_above_hull_meV_per_atom": 0, "magnetic_order": "none"}, "notes_on_the_results": {"notes": ["By Löwdin's projections, Cl1's p orbital along the axis of Vzz holds 1.88 electrons, and the two across it 1.85 each on average; Cl2's p orbital along the axis of Vzz holds 1.88 electrons, and the two across it 1.85 each on average. These counts move charge from anions to cations, so they compare only between sites with like neighbours, and to about 0.03 electron. In our tests an imbalance of under 0.2 electron followed the gradient poorly.", "The remaining notes are on the crystal's structure and ground state.", "The crystal's relaxation began in space group P1 with 46 atoms in the primitive cell, and ended within 0.03 Å of the higher symmetry of space group C2/c."]}, "run_times": {"this_property": ["r²SCAN single point with electric field gradients (46 atoms, 64 k-points): 27 s on 16 vCPUs (AMD EPYC).", "r²SCAN single point (46 atoms, 64 k-points): 38 s on 16 vCPUs (AMD EPYC).", "Together these used 17 vCPU-minutes."]}}